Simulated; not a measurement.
{"formula": "Ca2Fe2Ge2C", "space_group": "C2/m", "property": "surface energy and work function", "of": {"face": "(2 0 -1)", "termination": "Ge, with Fe at 0.51 Å beneath it as cut"}, "method": {"name": "r²SCAN on a slab", "program": "dft", "known_error": "In our r²SCAN tests on four faces of Fe and Ni, work functions were 0.25 to 1.0 eV too low, and Fe's mean surface energy matched measurement; other magnets' are untested."}, "notes": ["The slab was started in the crystal's magnetic order, and no other was tried at the face.", "The surface stress is rough: in our test on one face of a metal, it went from 0.8 to 1.9 N/m with the mesh and the thickness.", "The moments are sizes, for each element's outermost atoms, however deep those lie. Each is within a sphere whose radius is about 0.4 of its atom's shortest bond, so a change in that bond at the face changes the value by that alone.", "The cut breaks 17.9 Ca–Ge (3.14 Å), 9.0 Ca–Fe (3.29 Å), 9.0 Fe–Ge (2.42 Å) and 4.5 Ge–Ge (2.73 Å) bonds per nm², for the two new faces together.", "The slab is bare and stoichiometric. A learned potential (PET-OMat) chose its cut and starting positions, from which r²SCAN relaxed it. A reconstruction may have been missed, and no other thickness was tried.", "The remaining notes are on the crystal's structure and ground state.", "r²SCAN puts the magnetic metals Cr, Fe and Co too low in energy beside many of their compounds, so one that has been made can seem unstable, most of all where that element is among its competing phases.", "r²SCAN can give a metal moments that are too large, or that the real one lacks, and can choose the wrong order."], "values": {"surface_energy_J_per_m2": 1.38, "work_function_eV": 4.76, "tensile_surface_stress_averaged_over_directions_N_per_m": 0.4, "outer_atoms_move_out_from_slab_middle_A": {"Ge": 0.04}, "moment_within_spheres_of_topmost_atoms_μB": {"Fe": 1.61}, "their_moment_within_spheres_in_the_crystal_μB": {"Fe": 1.97}}, "structure": {"cell": {"a": 10.911, "b": 4.056, "c": 7.076, "beta": 129.92}, "sites": [["Ca", "4i", 0.4361, 0, 0.7075], ["Fe", "4i", 0.1942, 0, 0.0863], ["Ge", "4i", 0.1562, 0, 0.7098], ["C", "2a", 0, 0, 0]], "relaxed_in": "r²SCAN", "starting_structure": "a calculated one, made by putting other elements into a structure from the Materials Project or the Crystallography Open Database and relaxing it with the learned potential PET-OMat", "slab": {"atoms": 14, "thickness_A": 10.8, "surface_cell": {"a": 4.06, "b": 5.87, "gamma": 69.8}}}, "ground_state": {"method": "r²SCAN", "program": "dft", "energy_above_hull_meV_per_atom": 103, "magnetic_order": "antiferromagnetic"}, "run_times": {"this_property": ["The learned potential PET-OMat, first guess at the structure, which DFT may not use (7 atoms): 10 s on 4 vCPUs (AMD EPYC).", "The learned potential PET-OMat, screening and relaxations of candidate slabs, 3 runs (at most 96 atoms): from 36 s (1 face) to 2.3 min (15 faces) on 16 vCPUs (AMD EPYC), summing to 3.6 min.", "r²SCAN relaxation in a fixed cell, 5 runs (spin-polarised, cell with vacuum): from 29 s (14 atoms, 81 k-points, 5 steps) to 12 min (42 atoms, 30 k-points, 6 steps) on 16 vCPUs, summing to 24 min.", "r²SCAN single point, 10 runs (spin-polarised): from 77 s (14 atoms, 896 k-points) to 13 min (42 atoms, 56 k-points, cell with vacuum) on 16 vCPUs, summing to 45 min.", "Together these used 19 vCPU-hours.", "These runs were for 5 cuts of its faces together."]}}